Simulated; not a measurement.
{"formula": "Ni5ZnGa2", "space_group": "I4/mmm", "property": "relaxed structure and formation energy", "method": {"name": "r²SCAN", "program": "dft", "known_error": "On alloys and other crystals with few anions or none in our tests, it missed measured formation enthalpies by 0.05 eV per atom and volumes by 1.5% on average. Its competing phases and elements may have used any of our builds. Put on one zero, their energies agreed within 0.13 meV per atom in nine of ten, but about one magnetic run in fifty ended in another state."}, "notes": ["A learned potential took the relaxation's first steps, and DFT finished it. No distortion of lower symmetry was looked for, except any that an order of spins or orbitals brings, so the crystal may be unstable against one.", "The hull is built from a list of measured and predicted phases of these elements, in the same method. Most of those were relaxed by a learned potential and then loosely by DFT, which in a few left the potential's cell as it was.", "In our tests the cohesive energies of 22 transition metals missed by 0.4 eV per atom on average, and a compound carries its elements' errors in proportion.", "The states at the Fermi level are averaged over about 0.1 eV.", "A label such as Ni1 counts that element's sites, in the structure's order.", "The formation energy is relative to ferromagnetic fcc Ni, hcp Zn and α-Ga."], "values": {"formation_energy_eV_per_atom": -0.254, "energy_above_hull_meV_per_atom": 67, "cohesive_energy_eV_per_atom": 4.06, "band_gap_eV": 0.0, "states_at_fermi_level_per_eV_per_atom": 0.52, "unenhanced_sommerfeld_coefficient_mJ_per_K2_per_mol_of_atoms": 1.21, "density_g_per_cm3": 9.05, "volume_Å3_per_atom": 11.42, "magnetic_order": "none", "dimensions_of_bonding": 3, "is_polar": false, "nearest_neighbours_Å": {"Ni–Ga": 2.43, "Ni–Ni": 2.46, "Ni–Zn": 2.46}, "neighbours": {"Ni1": "8 Ni at 2.46 Å and 2 Ga at 2.61 Å", "Ni2": "4 Ga (2 at 2.43 and 2 at 2.50 Å), 4 Ni (2 at 2.46 and 2 at 2.68 Å) and 2 Zn at 2.46 Å", "Zn": "8 Ni at 2.46 Å and 2 Ga at 2.74 Å", "Ga": "9 Ni (4 at 2.43, 4 at 2.50 and 1 at 2.61 Å) and 1 Zn at 2.74 Å"}, "shortest_distances_of_other_pairs_Å": {"Ga–Ga": 2.92}, "lowest_mixture_of_other_formulas": [{"formula": "Ni2Ga", "space_group": "Pmma", "share_of_atoms": 0.6, "formation_energy_eV_per_atom": -0.333, "structure_is_by_analogy": true}, {"formula": "Ni6Zn5Ga", "space_group": "P2/m", "share_of_atoms": 0.3, "formation_energy_eV_per_atom": -0.286, "structure_is_from": "Alexandria"}, {"formula": "Ni3Ga", "space_group": "Pm-3m", "share_of_atoms": 0.1, "formation_energy_eV_per_atom": -0.278, "structure_is_from": "the Materials Project"}], "energy_above_that_mixture_meV_per_atom": 60}, "structure": {"cell": {"a": 4.13, "c": 10.713}, "sites": [["Ni", "2a", 0, 0, 0], ["Ni", "8g", 0, 0.5, 0.1251], ["Zn", "2b", 0, 0, 0.5], ["Ga", "4e", 0, 0, 0.2438]], "relaxed_in": "r²SCAN", "before_relaxation": {"source": "a calculated one from the Alexandria database", "space_group": "I4/mmm", "cell": {"a": 4.204, "c": 10.786}, "sites": [["Ni", "2a", 0, 0, 0], ["Ni", "8g", 0, 0.5, 0.1251], ["Zn", "2b", 0, 0, 0.5], ["Ga", "4e", 0, 0, 0.2434]]}}, "notes_on_the_results": {"notes": ["The crystal lies 67 meV per atom above another structure of this formula, one built by analogy with a form of Ni₅Ga₂Al, in space group Cmmm. That structure has a formation energy of −0.320 eV per atom and 11.4 Å³ per atom, and is listed with 8 atoms in its primitive cell. On its own mesh of k-points, that structure's gap is zero in r²SCAN.", "No lower state came from starting with parallel or opposed spins."]}, "run_times": {"relaxation_and_ground_state": ["The learned potential PET-OMat, first guess at the structure, which DFT may not use (8 atoms): 10 s on 4 vCPUs (Intel Xeon).", "r²SCAN single point, 9 runs: from 6 s (8 atoms, 392 k-points, light settings) to 61 s (16 atoms, 196 k-points, spin-polarised, light settings) on 4 vCPUs, summing to 2.4 min.", "r²SCAN single point, 2 runs (16 atoms, spin-polarised, light settings): 11 s (200 k-points) and 21 s (288 k-points) on 16 vCPUs (AMD EPYC).", "r²SCAN relaxation (8 atoms, 400 k-points, 5 steps): 12 s on 4 vCPUs (AMD EPYC).", "r²SCAN single point with band energies (8 atoms, 512 k-points, bands at 210 k-points): 24 s on 4 vCPUs (Intel Xeon).", "Together these used 21 vCPU-minutes."]}}